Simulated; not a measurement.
{"formula": "CaSc2AlO", "space_group": "P4/mmm", "property": "orbital make-up of the electronic states", "method": {"name": "r²SCAN, with Löwdin's projections of the states", "program": "our DFT code", "known_error": "In our tests on 61 crystals, our DFT code and VASP agreed within 0.05 eV on a centre and 1 point on a share nine times in ten, but another choice of orbitals often changes a share by 10 to 60% of itself, and typically moves a centre by 0.1 eV, or by 0.3 for an early metal's d and 0.7 for a metal's p."}, "notes": ["Our DFT code projects the states on free atoms' orbitals, made orthogonal by Löwdin's method, and our own script averages over energy, so counts and shares are approximate.", "A shell's centre is the mean energy of the middle 80% of its filled states, over all its element's atoms, and its marks are the means around their 10% and 90% points. Its count includes its share of the bonds, so a formally empty shell has one too.", "What a shell has below the lowest energy that is counted, as in the 2s bands of N, O and F, is left out, so its count can be short.", "Energies are from the Fermi level, and states are counted down to −12 eV. A shell may have gaps between its marks, so its centre is a mean and needn't be a level. Weight in a distant band can pull a mark far out, and the centre too.", "Densities of states are of both spins, and are converged to about 5%, except beside narrow peaks and in dips. Those at the Fermi level are averaged over about 0.1 eV, so beside a steep edge they take in its tail.", "The rest of the states lies in shells that aren't named, such as most elements' outer s, or in no orbital, as between the atoms. Most metals' empty p shells aren't projected on, so their neighbours' counts and shares take in part of that weight.", "The empty d shell of Ca is projected on for the shares, and not for the counts.", "The d shells of Ca and Sc are wide enough to take in part of the neighbours' states, so their weight in the filled states and at the Fermi level can be too high."], "structure": {"cell": {"a": 4.441, "c": 4.639}, "sites": [["Ca", "1a", 0, 0, 0], ["Sc", "2e", 0, 0.5, 0.5], ["Al", "1c", 0.5, 0.5, 0], ["O", "1b", 0, 0, 0.5]], "relaxed_in": "r²SCAN", "starting_structure": "a calculated one from the Alexandria database"}, "values": {"filled_shells": {"Sc 3d": {"electrons_per_atom": 1.8, "centre_eV": -2.01, "lower_mark_eV": -6.4, "upper_mark_eV": -0.2}, "Al 3p": {"electrons_per_atom": 3.1, "centre_eV": -1.85, "lower_mark_eV": -3.1, "upper_mark_eV": -1.0}, "O 2p": {"electrons_per_atom": 5.1, "centre_eV": -6.52, "lower_mark_eV": -7.3, "upper_mark_eV": -5.7}}, "states_at_the_fermi_level_per_eV_per_atom": 0.49, "mean_states_per_eV_per_atom_in_ranges_from_the_fermi_level": {"−1.5 to 0 eV": 0.45, "−0.3 to 0 eV": 0.39, "0 to 0.3 eV": 0.63, "0 to 1.5 eV": 0.97}, "shares_at_the_fermi_level_percent": {"Sc 3d": 80, "Ca 3d": 12, "O 2p": 1, "Al 3p": 1, "the rest": 7}, "states_at_the_fermi_level_per_eV_per_atom_of_its_element": {"Ca 3d": 0.29, "Sc 3d": 0.98, "Al 3p": 0.022, "O 2p": 0.027}}, "ground_state": {"method": "r²SCAN", "program": "our DFT code", "energy_above_hull_meV_per_atom": 79, "magnetic_order": "none"}, "notes_on_the_results": {"notes": ["Within 1.5 eV of the Fermi level the density of states, per eV and atom and averaged over about 0.1 eV, is highest (1.75) at +1.15 eV. Within 1.5 eV of the Fermi level it is lowest (0.12) at −0.65 eV."]}, "run_times": {"this_property": ["Our DFT code, r²SCAN single point with density of states, 2 runs (5 atoms, 8×8×8 k-mesh, 3,150-point k-mesh for the density of states): 18 to 20 s each on 4 vCPUs.", "Of these, the runs added for the analysis of the shells (methods run: r²SCAN) used 80 vCPU-seconds.", "Of these, the runs added for the analysis of the Fermi level (methods run: r²SCAN) used 72 vCPU-seconds.", "A calculation may also rest on runs that weren't added for it."]}}